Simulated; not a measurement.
{"formula": "MnFeAs", "space_group": "P4/nmm", "property": "magnetic moments under pressure", "method": {"name": "r²SCAN, from cells of slightly less and more volume with the shape and atoms relaxed, at 0 K", "program": "dft", "known_error": "In our tests of r²SCAN on three strongly magnetic metals, the net moment's fall with pressure was within 12% of the measured one in two of them, but three times too small in YFe₂, and in 29 crystals whose d ln m/d ln V was 1 or more, another meta-GGA found no magnetic order in half, and typically differed by a factor of two in the rest."}, "notes": ["r²SCAN can give V, Cr or Mn moments that are too large, or that the real metal lacks, and may then make it far too soft. In one test, on ten metals in which a third or more of the atoms were of those elements and had at least 1 μB, three bulk moduli were 24 to 43% below the measured ones, and the rest within 18%.", "The remaining notes are on the crystal's structure and ground state.", "r²SCAN puts the magnetic metals Cr, Fe and Co too low in energy beside many of their compounds, so one that has been made can seem unstable, most of all where that element is among its competing phases.", "A non-collinear magnetic order, of which none was calculated, may be lower.", "In square sheets of Fe in tetrahedra, r²SCAN gives moments that are too large, and often a gap. Real crystals with such sheets are mostly metals, with smaller moments or, as in FeSe and LiFeAs, no magnetic order.", "r²SCAN can give a metal moments that are too large, or that the real one lacks, and can choose the wrong order.", "r²SCAN's large moments on Mn made several metals' volumes over 5% too large in our tests."], "caution": "The crystal's structure or ground state is in some doubt; see the notes after the results.", "values": {"log_moment_slope_with_log_volume": 0.62, "hydrostatic_bulk_modulus_GPa": 94.6}, "structure": {"origin_choice": 2, "cell": {"a": 3.693, "c": 6.435}, "sites": [["Mn", "2c", 0.25, 0.25, 0.3435], ["Fe", "2a", 0.75, 0.25, 0], ["As", "2c", 0.25, 0.25, 0.7325]], "relaxed_in": "r²SCAN", "starting_structure": "a calculated one from the Materials Project"}, "ground_state": {"method": "r²SCAN", "program": "dft", "energy_above_hull_meV_per_atom": 4, "magnetic_order": "ferrimagnetic", "kind_of_order_is_decided_in_this_method": false}, "notes_on_the_results": {"notes": ["With 2% less and more volume (steps of 0.02 in ln V), and the shape and atoms relaxed, in the same magnetic order, the pressure changes by +1.97 and −1.82 GPa, which is a bulk modulus of 94.6 GPa. Each 1% of volume changes a by 0.37% and c by 0.25%.", "The integral of the spin density's size, which is 2.38 μB per atom, changes by −1.26% when squeezed and by +1.20% when stretched, so d ln m/d ln V is 0.62. The net moment changes by −0.024 and +0.024 μB per formula unit.", "The remaining notes are on the crystal's structure and ground state.", "The magnetic order is undecided, since the lowest states are too close to rank with confidence.", "In its magnetic order, a distortion shifts atoms by up to 0.02 Å, which is averaged out in the structure that is given."]}, "run_times": {"this_property": ["r²SCAN relaxation in a fixed cell, 5 runs (6 atoms, 968 k-points, spin-polarised): from 15 s (2 steps) to 25 s (4 steps) on 16 vCPUs, summing to 1.7 min."]}}